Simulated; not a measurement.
{"formula": "Sr2TiO4", "space_group": "I4/mmm", "property": "point defect", "of": {"defect": "interstitial H"}, "method": {"name": "DD-RSH-CAM supercell at one k-point, with the atoms held where r²SCAN left them after a search in PBEsol, and corrected for its size", "program": "VASP 6.6.1, with our DFT code for the band gap and the permittivities, and pydefect 0.10.1 for the correction", "known_error": "Hydrogen's levels were 0.13 eV from measured ones on average in eight semiconductors, though in wide gaps it came out deep where a shallow state is also seen."}, "notes": ["Charges from +1 to −1 were calculated, in a supercell of 63 atoms whose images lie 10.4 Å apart. There, at one mean-value k-point, away from Γ, VASP relaxed twelve defect structures with PBEsol, and then, with r²SCAN, the best at each charge that the defect held. A relaxation stops, often at its first step in the second functional, once it is predicted to gain under 4 meV more in the first or 8 meV in the second, and that gain is counted. One that runs out of steps may have up to 50 meV left. The size correction (after Kumagai and Oba) uses a static permittivity of 19 to 80 by axis.", "VASP then ran DD-RSH-CAM on three of the defect's structures and on the perfect cell, with the atoms held. Those are the states that were stable in r²SCAN or might become so, and the hybrid hasn't tested any other charge. The valence-band top is the perfect cell's highest level, moved by r²SCAN's step from its k-point to the true top, and the gap of 4.8 eV is DD-RSH-CAM's by our DFT code. DD-RSH-CAM's share of exact exchange falls from 100% at short range to 22% at long range, which is the inverse of the crystal's electronic permittivity, and is half way between at 0.3 Å. Where a band edge is made of d levels whose shell isn't full, DD-RSH-CAM's gap can be far too wide: by 1 to 3 eV in the monoxides from MnO to NiO (Liu et al., 2020, J. Phys.: Condens. Matter 32, 015502). In our tests it is 0.7 eV too wide in TiO₂, whose shell is empty, and in LiCoO₂, whose cobalt has no moment, it is 6.5 eV where HSE06 gives 4.2.", "Only its likeliest places were calculated, so a lower one may have been missed. Only the nearest neighbours are listed, so longer bonds may be left out.", "The remaining notes are on the crystal's structure and ground state.", "The gap in r²SCAN is typically 20 to 30% too narrow, by our tests."], "caution": "The crystal's structure or ground state is in some doubt; see the notes after the results.", "values": {"host_band_gap_eV": 4.83, "stable_charges": [1, -1], "transition_levels": [{"charges": "+1/-1", "above_valence_band_eV": 4.33, "below_conduction_band_eV": 0.5}]}, "structure": {"cell": {"a": 3.889, "c": 12.584}, "sites": [["Sr", "4e", 0, 0, 0.3547], ["Ti", "2a", 0, 0, 0], ["O", "4c", 0, 0.5, 0], ["O", "4e", 0, 0, 0.1579]], "relaxed_in": "r²SCAN", "starting_structure": "a measured one from the Crystallography Open Database"}, "ground_state": {"method": "r²SCAN", "program": "our DFT code", "energy_above_hull_meV_per_atom": 0, "magnetic_order": "none"}, "notes_on_the_results": {"notes": ["As the Fermi level rises through the gap, the defect's charge goes from +1 to −1. (+1/−1) lies 4.33 eV above the valence-band top and 0.50 eV below the conduction-band bottom. It takes more than one electron at once (negative U), and there the charge 0 lies 0.50 eV higher by a hydrogen-like estimate.", "Counting from the valence-band top, the study from r²SCAN's energies, in HSE06's gap of 3.5 eV, has (+1/−1) at 3.42 eV. That puts (+1/−1) 0.10 eV below HSE06's conduction-band bottom.", "At a charge of +1, it has 1 O at 0.97 Å. At a charge of −1, it has 4 Sr at 2.32 Å and 4 O at 2.54 Å.", "The remaining notes are on the crystal's structure and ground state.", "Learned potentials relaxed some other structures of this formula and put them higher, and DFT didn't calculate them, so one may still be lower."]}, "run_times": {"this_property": ["Our DFT code, r²SCAN DFPT permittivity and Born charges with their ground state (7 atoms, 147 k-points, further k-points of its own for the field's response): 12 s on 4 vCPUs (Intel Xeon 6975P-C).", "Our DFT code, RPA@r²SCAN dielectric matrix at one q-point with its ground state (7 atoms, 9 k-points, 854 empty bands, 150 eV screening cutoff): 9 s on 4 vCPUs (AMD EPYC).", "Our DFT code, DD-RSH-CAM single point (7 atoms, 147 k-points): 16 s on 16 vCPUs (AMD EPYC).", "Our DFT code, DD-RSH-CAM's screened stand-in single point with band energies (7 atoms, 147 k-points, bands at 4 k-points): 43 s on 16 vCPUs (AMD EPYC).", "Our DFT code, r²SCAN single point (7 atoms, 100 k-points): 4 s on 4 vCPUs (Intel Xeon 6975P-C).", "Our DFT code, HSE06 single point with band energies (7 atoms, 147 k-points, bands at 4 k-points): 29 s on 16 vCPUs (AMD EPYC).", "Our DFT code, r²SCAN single point with band energies (7 atoms, 243 k-points, bands at 4 k-points): 5 s on 4 vCPUs (AMD EPYC).", "Our DFT code, r²SCAN DFPT Γ-point phonons, permittivity and Born charges with their ground state (7 atoms, 147 k-points, further k-points of its own for the field's response): 22 s on 4 vCPUs (Intel Xeon 6975P-C).", "pydefect, finite-size charge corrections, 15 runs: 2 to 3 s each on 4 vCPUs (AMD EPYC), summing to 35 s.", "Its runs, timed or not, include those on the perfect crystal, and the semilocal search for the defect's structures."]}}